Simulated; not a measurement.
{"formula": "AgNiF4", "space_group": "Cmmm", "property": "optical response and colour of a metal", "method": {"name": "r²SCAN+U (U = 2.4 eV on Ni)", "program": "dft", "known_error": "In our tests on 21 metals, its reflectance near 633 nm missed the measured one by 4 percentage points in the median, but by 19 to 28 in copper, TiN and AuAl₂, and in an earlier test by 38 in VN."}, "notes": ["The spectrum is that of independent particles, without local fields or spin–orbit coupling. The free electrons' damping isn't calculated, but taken as 0.1 eV. The transitions between bands are smeared by 0.1 eV, and their lifetimes, which would smooth peaks and dips, are left out.", "A reflectance is a flat surface's at normal incidence, and the colour is that of its mirror reflection in daylight. They and ε are means over polarisations. The film is free-standing and has that mean ε, and the sunlight is AM1.5G. The sphere is far smaller than the wavelength, and a value for a range is a mean over photon energy.", "These are the figures of the magnetic order that is given, and can change much with that order. The plasma energy and colour can be far off if the moments are false.", "The remaining notes are on the crystal's structure and ground state.", "r²SCAN+U can choose the wrong magnetic order, or give one to a crystal that really has none."], "caution": "Some of these results are doubtful; see the notes after them.", "values": {"unscreened_plasma_energy_of_free_electrons_eV": null, "polarisation_of_plasmon_and_onset": "none, as they are those of the mean ε", "lowest_plasmon_eV": null, "interband_onset_eV": null, "reflectance_percent": {"450 nm": 9, "550 nm": 10, "633 nm": 11, "650 nm": 11}, "permittivity_at_633_nm": {"ε1": 2.1, "ε2": 1.7}, "interband_ε2": {"0.5 eV": 5.9, "0.75 eV": 4.1, "1 eV": 0.5, "1.25 eV": 0.16, "1.5 eV": 2.7, "2 eV": 1.6, "3 eV": 1.4, "5 eV": 1.3}, "colour_CIELAB": {"L*": 38, "a*": -3, "b*": 2, "C*": 4}, "sunlight_absorbed_by_an_opaque_piece_percent": 86, "daylight_through_a_10_nm_film_percent": 82, "width_of_hyperbolic_range_eV": 0.1, "absorption_of_a_small_sphere_in_water_um2_per_um3": {"400 to 700 nm": 12, "700 to 1350 nm": 6.1}, "mean_interband_ε2_from_800_to_2500_nm": 2.4}, "structure": {"cell": {"a": 6.764, "b": 7.072, "c": 3.21}, "sites": [["Ag", "2a", 0, 0, 0], ["Ni", "2c", 0.5, 0, 0.5], ["F", "4g", 0.3119, 0, 0], ["F", "4j", 0, 0.2279, 0.5]], "relaxed_in": "r²SCAN+U (U = 2.4 eV on Ni)", "starting_structure": "a calculated one from the Open Quantum Materials Database"}, "ground_state": {"method": "r²SCAN+U", "program": "dft", "energy_above_hull_meV_per_atom": 68, "magnetic_order": "ferrimagnetic"}, "notes_on_the_results": {"notes": ["In this method it is a semimetal, whose few free carriers depend on how the Fermi level is smeared. Their plasma energy comes out about 1.2 eV (1.1 along a, 1.5 along b and 1.1 along c), which is too rough to count as a value, and the plasmon gets none either.", "Up to 8 eV, the mean ε₂ of the transitions between bands has local peaks of 6.5 at 0.6 eV, 2.7 at 1.6 eV, 2.3 at 2.5 eV and 1.3 at 5.0 eV. It is already over 1 at 0.3 eV, the lowest energy that is looked at, so no onset is given. But it falls under 1 higher up. Counting only energies below 5 eV, it stays there longest from 3.36 eV, and that stretch ends at 4.88 eV.", "At 633 nm, depending on the polarisation, it reflects 12% along a, 12% along b and 8% along c, a contrast of 4 points.", "Between 0.5 and 5 eV, a small sphere of it in water absorbs with its most prominent peak at 0.96 eV, where its cross-section for each volume is 15 μm² per μm³ and ε is −2.4 + 2.1i for the polarisation that absorbs most. By 5 eV that cross-section has risen further, to 19. The sphere's plasmon needs ε₁ near −3.5 and a small ε₂.", "From 0.95 eV to 1.05 eV the crystal is hyperbolic: ε₁ is negative for one polarisation and positive for another, and in both larger in size than ε₂. The loss matters least at 1.00 eV, where ε is 0.75 + 0.42i along a, −1.6 + 1.2i along b and 1.5 + 0.30i along c. Its lower end is set by the negative ε₁, and just beyond it ε is −2.5 + 2.8i along b. Its upper end is set by the negative ε₁, and just beyond it ε is −0.44 + 0.53i along b.", "The remaining notes are on the crystal's structure and ground state.", "Another structure of this formula, one from Alexandria in space group P2_1/c, lies 45 meV per atom below the crystal.", "The crystal comes out as a metal with its U, which suits insulators: a U favours moments, and an order of charges or orbitals that would open a gap can be missed."]}, "run_times": {"this_property": ["r²SCAN+U single point with independent-particle optics (6 atoms, 1,152 k-points, 288-point k-mesh for the optics, 64 bands, k·p interpolation between the k-points, spin-polarised): 65 s on 4 vCPUs (Intel Xeon)."]}}